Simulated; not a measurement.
{"formula": "PdCu2Au3In3", "space_group": "P-62m", "property": "optical response and colour of a metal", "method": {"name": "r²SCAN", "program": "dft", "known_error": "In our tests on 21 metals, its reflectance near 633 nm missed the measured one by 4 percentage points in the median, but by 19 to 28 in copper, TiN and AuAl₂, and in an earlier test by 38 in VN."}, "notes": ["The spectrum is that of independent particles, without local fields or spin–orbit coupling. The free electrons' damping isn't calculated, but taken as 0.1 eV. The transitions between bands are smeared by 0.1 eV, and their lifetimes, which would smooth peaks and dips, are left out.", "A reflectance is a flat surface's at normal incidence, and the colour is that of its mirror reflection in daylight. They and ε are means over polarisations. The film is free-standing and has that mean ε, and the sunlight is AM1.5G. The sphere is far smaller than the wavelength, and a value for a range is a mean over photon energy. The dip is the lowest clear local minimum from 390 to 750 nm, and its place is only rough.", "r²SCAN puts the filled d bands of Cu and Au too high, so any transitions from them begin too low, in a true metal by some tenths of an eV.", "The lowest plasmon is taken as the first energy at which ε₁ rises through zero with an ε₂ under 2, or under 5 if that zero is sharp. The strongest peak of energy loss can lie far higher. Over 8 eV ε₁ often grazes zero, so the plasmon can be many eV wide, and another zero could have counted. Its energy hasn't been tested against measurement."], "values": {"unscreened_plasma_energy_of_free_electrons_eV": 6.61, "least_unscreened_plasma_energy_over_polarisations_eV": 6.52, "polarisation_of_plasmon_and_onset": "none, as they are those of the mean ε", "lowest_plasmon_eV": 10.79, "interband_onset_eV": null, "reflectance_percent": {"450 nm": 60, "550 nm": 60, "633 nm": 77, "650 nm": 78}, "permittivity_at_633_nm": {"ε1": -15, "ε2": 11}, "dip_in_reflectance": {"wavelength_nm": 520, "reflectance_percent": 58}, "interband_ε2": {"0.5 eV": 104, "0.75 eV": 62, "1 eV": 41, "1.25 eV": 32, "1.5 eV": 19, "2 eV": 9.4, "3 eV": 10, "5 eV": 5.2}, "plasmonic_quality_−ε1/ε2_at_633_nm": 1.5, "colour_CIELAB": {"L*": 84, "a*": 10, "b*": 3, "C*": 10}, "sunlight_absorbed_by_an_opaque_piece_percent": 24, "daylight_through_a_10_nm_film_percent": 33, "width_of_hyperbolic_range_eV": 0.0, "absorption_of_a_small_sphere_in_water_um2_per_um3": {"400 to 700 nm": 18, "700 to 1350 nm": 2.4}, "mean_interband_ε2_from_800_to_2500_nm": 47}, "structure": {"cell": {"a": 7.622, "c": 3.09}, "sites": [["Pd", "1a", 0, 0, 0], ["Cu", "2d", "1/3", "2/3", 0.5], ["Au", "3f", 0.3909, 0, 0], ["In", "3g", 0.7076, 0, 0.5]], "relaxed_in": "r²SCAN", "starting_structure": "a calculated one from the Alexandria database"}, "ground_state": {"method": "r²SCAN", "program": "dft", "energy_above_hull_meV_per_atom": 106, "magnetic_order": "none"}, "notes_on_the_results": {"notes": ["The free electrons' plasma energy is 6.61 eV (6.5 across c and 6.8 along c). With the transitions between bands, the lowest plasmon lies at 10.79 eV, where the mean ε₁ rises through zero and ε₂, with the free electrons' part, is 1.8.", "Up to 8 eV, the mean ε₂ of the transitions between bands has a local peak of 13 at 2.7 eV. It is already over 1 at 0.3 eV, the lowest energy that is looked at, so no onset is given. A clear window, in which it stays under 1 just above the plasmon, is looked for only where the plasmon lies under 5 eV.", "The absorption of a small sphere of it in water has no strong, clear peak between 0.5 and 5 eV, but rises to 87 μm² per μm³ by 5 eV. The sphere's plasmon needs ε₁ near −3.5 and a small ε₂."]}, "run_times": {"this_property": ["r²SCAN single point with independent-particle optics (9 atoms, 504 k-points, 130 bands, k·p interpolation between the k-points): 2.1 min on 4 vCPUs (AMD EPYC)."]}}